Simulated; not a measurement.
{"formula": "La3ScS6", "space_group": "R-3", "property": "orbital make-up of the electronic states", "method": {"name": "r²SCAN+rVV10, with Löwdin's projections of the states", "program": "our DFT code", "known_error": "In our tests on 61 crystals, our DFT code and VASP agreed within 0.05 eV on a centre and 1 point on a share nine times in ten, but another choice of orbitals often changes a share by 10 to 60% of itself, and typically moves a centre by 0.1 eV, or by 0.3 for an early metal's d and 0.7 for a metal's p."}, "notes": ["Our DFT code projects the states on free atoms' orbitals, made orthogonal by Löwdin's method, and our own script averages over energy, so counts and shares are approximate.", "A shell's centre is the mean energy of the middle 80% of its filled states, over all its element's atoms, and its marks are the means around their 10% and 90% points. Its count includes its share of the bonds, so a formally empty shell has one too.", "The shares of the highest filled and the lowest empty state are means over any states that are degenerate with them. Those within 0.3 eV can differ, since a flatter band nearby can outweigh that state.", "The rest of the states lies in shells that aren't named, such as most elements' outer s, or in no orbital, as between the atoms. Most metals' empty p shells aren't projected on, so their neighbours' counts and shares take in part of that weight.", "The d shells of La and Sc are wide enough to take in part of the neighbours' states, so their weight in the filled states can be too high.", "The f shell of La is empty in the free atom, so its count is mixed in from other states, and its weight in the filled states depends much on the projection.", "r²SCAN puts the empty f levels of La too low, so their share of the lowest empty states can be too high.", "The remaining notes are on the crystal's structure and ground state.", "The gap in r²SCAN+rVV10 is typically 20 to 30% too narrow, by our tests."], "caution": "The crystal's structure or ground state is in some doubt; see the notes after the results.", "values": {"filled_shells": {"La 5d": {"electrons_per_atom": 1.7, "centre_eV": null, "lower_mark_eV": null, "upper_mark_eV": -0.7}, "La 4f": {"electrons_per_atom": 0.2, "centre_eV": -0.9, "lower_mark_eV": -4.3, "upper_mark_eV": -0.1}, "Sc 3d": {"electrons_per_atom": 1.6, "centre_eV": null, "lower_mark_eV": null, "upper_mark_eV": -0.9}, "S 3p": {"electrons_per_atom": 4.8, "centre_eV": -1.37, "lower_mark_eV": -2.6, "upper_mark_eV": -0.2}}, "shares_within_0.3_eV_of_the_valence_band_top_percent": {"S 3p": 88, "La 5d": 4, "La 4f": 4, "Sc 3d": 1, "the rest": 3}, "shares_within_0.3_eV_of_the_conduction_band_bottom_percent": {"Sc 3d": 38, "La 5d": 37, "La 4f": 13, "S 3p": 6, "the rest": 6}, "shares_of_the_highest_filled_state_percent": {"S 3p": 92, "La 5d": 3, "La 4f": 2, "the rest": 3}, "shares_of_the_lowest_empty_state_percent": {"La 5d": 40, "Sc 3d": 36, "La 4f": 12, "S 3p": 6, "the rest": 6}}, "structure": {"cell": {"a": 11.841, "c": 13.521}, "sites": [["La", "18f", 0.0484, 0.2715, 0.1965], ["Sc", "3a", 0, 0, 0], ["Sc", "3b", 0, 0, 0.5], ["S", "18f", 0.0263, 0.1996, 0.3994], ["S", "18f", 0.0309, 0.1892, 0.8886]], "relaxed_in": "r²SCAN+rVV10", "starting_structure": "a calculated one from the Alexandria database"}, "ground_state": {"method": "r²SCAN+rVV10", "program": "our DFT code", "energy_above_hull_meV_per_atom": 77, "magnetic_order": "none"}, "notes_on_the_results": {"notes": ["Part of La 5d lies far down, among the s bands, which pull its lower mark down to −10.9 eV, and can pull its centre too, which comes out at −2.74 eV, so neither is given as a value.", "Part of Sc 3d lies far down, among the s bands, which pull its lower mark down to −8.2 eV, and can pull its centre too, which comes out at −2.08 eV, so neither is given as a value.", "Energies are from the valence-band top, and states are counted down to −12 eV, or −17 for La 5d, Sc 3d and S 3p. A shell may have gaps between its marks, so its centre is a mean and needn't be a level. Weight in a distant band can pull a mark far out, and the centre too.", "The remaining notes are on the crystal's structure and ground state.", "The crystal lies 77 meV per atom above another structure of this formula, one built by analogy with a form of Gd₃ScS₆, in space group Pnnm."]}, "run_times": {"this_property": ["Our DFT code, r²SCAN+rVV10 single point with density of states (20 atoms, 3×3×3 k-mesh, 7×7×7 k-mesh for the density of states): 37 s on 16 vCPUs (AMD EPYC)."]}}